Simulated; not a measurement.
{"formula": "CeO2", "space_group": "Fm-3m", "property": "the phonon spectrum, its stability, and the vibrational entropy and zero-point energy", "method": {"name": "harmonic phonons, starting from the crystal as relaxed in r²SCAN", "program": "dft", "settings": {"functional": "r2SCAN"}, "run_in": "r²SCAN", "as_run": ["Harmonic phonons with r²SCAN, by frozen waves at 19 distinct wavevectors, interpolated by phonopy from a superlattice that is at least 21 Å across. The LO–TO splitting is from Born charges and ε∞ found by perturbation theory with r²SCAN."], "by_quantity": ["standard entropy: r²SCAN, harmonic, at 298 K", "heat capacity: r²SCAN, harmonic, at constant volume, at 298 K", "highest phonon at Γ without LO–TO splitting: r²SCAN, harmonic"], "in_general": "Force constants come from frozen waves, after relaxing the crystal again if the functional is another, and the LO–TO splitting from Born charges. Anharmonicity is left out, so a structure that heat keeps stable can have imaginary modes. Soft modes depend strongly on the cell, and therefore on the functional. Nine in ten simple crystals' entropies lie within 6% of measured ones (76 tests; CRC Handbook; Robie and Hemingway, 1995). The DFT code gives the forces and Born charges. Our own scripts find the force constants and frequencies at the calculated wavevectors. phonopy interpolates between them, and the scripts sum over its modes."}, "notes": ["Harmonic phonons with r²SCAN, by frozen waves at 19 distinct wavevectors, interpolated by phonopy from a superlattice that is at least 21 Å across. The LO–TO splitting is from Born charges and ε∞ found by perturbation theory with r²SCAN.", "Dispersion: every mode's frequency in cm⁻¹ along three lines from Γ, in the reciprocal axes of the conventional cell, up to the wave that doubles the primitive cell. A point with * is interpolated. At ζ = 0 the modes have the field of a long wave along that line."], "values": {"has_no_imaginary_phonon_by_r²SCAN": true, "lowest_optical_phonon_at_Γ_(negative_if_imaginary)_by_r²SCAN_in_cm⁻¹": 267, "highest_phonon_at_Γ_without_the_LO_shift_by_r²SCAN_in_cm⁻¹": 435, "lowest_phonon_among_the_waves_that_double_the_cell_(negative_if_imaginary)_by_r²SCAN_in_cm⁻¹": 115, "most_imaginary_phonon_(negative_or_0_if_there_is_none)_by_r²SCAN_in_cm⁻¹": 0, "top_of_the_phonon_spectrum_by_r²SCAN_in_cm⁻¹": 582, "mean_phonon_frequency_by_r²SCAN_in_cm⁻¹": 297, "ratio_of_the_lowest_phonon_gap's_upper_edge_to_its_lower_(1_if_there_is_no_gap)_by_r²SCAN": 1.09, "zero-point_energy_by_r²SCAN_in_meV_per_atom": 55.3, "vibrational_entropy_at_298_K_by_r²SCAN_in_J/(K·mol_of_atoms)": 21.7, "harmonic_heat_capacity_at_298_K_by_r²SCAN_in_J/(K·mol_of_atoms)": 20.6}, "structure": {"cell": {"a": 5.438}, "sites": [["Ce", "4a", 0, 0, 0], ["O", "8c", 0.25, 0.25, 0.25]], "relaxed_in": "r²SCAN", "starting_structure": "a measured one from the Crystallography Open Database"}, "notes_on_the_results": {"notes": ["Stability: no mode is imaginary at the wavevectors that were calculated, and the interpolation finds none between them, though it can miss a weak instability to a uniform strain.", "At Γ the optical modes are at 267 (×3) and 435 (×3) cm⁻¹. That is without the field of a longitudinal wave, with which the highest is 542 cm⁻¹. The whole spectrum's top is 582 cm⁻¹.", "On the zone's boundary, where a wave doubles the cell, the lowest mode at each point is 115 cm⁻¹ at L and 130 cm⁻¹ at X. The softest has 99% of its kinetic energy on Ce, and moves the atoms mostly across the wavevector. Ce moves furthest.", "Branches, with each element's share of their kinetic energy: 8 from 0 to 469 cm⁻¹ (63% O, 37% Ce); 1 from 513 to 582 cm⁻¹ (96% O). The gap between them is 44 cm⁻¹ wide, and the frequency of its upper edge is 1.09 times that of its lower edge.", "The mean frequency is 297 cm⁻¹. By element it is 159 for Ce and 366 for O. At 298 K the root-mean-square displacement along one axis is 0.059 Å for Ce and 0.080 Å for O.", "The zero-point energy is 55.3 meV per atom, and the vibrational free energy, with it, is 25 meV per atom at 298 K, −69 at 600 K and −252 at 1000 K. At 298 K the entropy is 21.7 and the heat capacity at constant volume 20.6 J/(K·mol of atoms), which is 83% of 3R. These leave out anharmonicity and thermal expansion.", "Along (ζ, 0, 0), ζ = 0: 0 (×3), 267 (×2), 435 (×3), 542; ζ = 1/4: 42 (×2), 106, 261 (×2), 408, 437 (×2), 547; ζ = 1/2: 82 (×2), 191, 245 (×2), 331, 440 (×2), 561; ζ = 3/4: 115 (×2), 222, 228 (×2), 243, 442 (×2), 575; ζ = 1: 130 (×2), 155, 219 (×2), 260, 442 (×2), 582.", "Along (ζ, ζ, 0), ζ = 0: as above; ζ = 1/4: 64, 80, 127, 254, 293, 410, 412, 440, 540; ζ = 1/2: 115, 139, 189, 220, 345, 348, 360, 451, 542; ζ = 3/4: 126, 166, 173, 208, 265, 278, 420, 449, 566; ζ = 1: 130 (×2), 155, 219 (×2), 260, 442 (×2), 582.", "Along (ζ, ζ, ζ), ζ = 0: as above; ζ = 1/8*: 49 (×2), 79, 272 (×2), 430 (×3), 537; ζ = 1/4: 87 (×2), 147, 288 (×2), 414 (×2), 415, 531; ζ = 3/8*: 108 (×2), 191, 315 (×2), 390 (×2), 406, 520; ζ = 1/2: 115 (×2), 205, 336 (×2), 371 (×2), 406, 513."]}, "run_times": {"this_calculation": ["r²SCAN single point, 15 runs: from 2 s (3 atoms, 8×8×8 k-mesh) to 3.0 min (12 atoms, 128 k-points) on 4 vCPUs (Intel Xeon), summing to 20 min.", "r²SCAN single point, 26 runs (24 atoms, 64 k-points): 36 s to 2.1 min each on 16 vCPUs (Intel Xeon), summing to 31 min.", "r²SCAN DFPT permittivity and Born charges with their ground state (3 atoms, 7×7×7 k-mesh, 8×8×8 k-mesh for the field's response in a reduced basis): 68 s on 4 vCPUs (Intel Xeon).", "phonopy, phonon spectrum and thermal properties from given force constants (3 atoms): 2 s on 4 vCPUs (AMD EPYC).", "phonopy, phonon dispersion from given force constants (3 atoms): 2 s on 4 vCPUs (AMD EPYC).", "Together these used 9.6 vCPU-hours."]}}